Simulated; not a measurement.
{"formula": "PaHI6", "space_group": "C2/m", "property": "refractive index and optical absorption", "method": {"name": "r²SCAN+rVV10 by independent particles, moved to HSE06's gap, without excitons, local fields, phonons or spin–orbit coupling", "program": "dft", "known_error": "In our tests on 54 crystals with direct gaps over 1.2 eV, it missed the refractive index measured below the gap by 3% on average, while Abbe numbers were about a quarter too high, and absorption near the edge was often only half the measured."}, "notes": ["The onsets share the error of HSE06's gap. In our three tests on gaps that end in an empty f level, HSE06 without spin–orbit coupling lay 0 to 1.1 eV above the measured optical gap.", "Coordinates of k are in the reciprocal axes of the conventional cell.", "The remaining notes are on the crystal's structure and ground state.", "Few compounds of Pa have been made, so a missing competing phase is likelier than usual.", "Where empty 5f levels set the gap, that in r²SCAN+rVV10 can be far narrower than a hybrid functional's, and we haven't tested it against measurement.", "With spin–orbit coupling a gap in r²SCAN+rVV10 is usually too narrow, so it needn't be nearer the real one than the gap without."], "caution": "Some of these results are doubtful; see the notes after them.", "structure": {"cell": {"a": 7.428, "b": 12.627, "c": 7.402, "beta": 112.91}, "sites": [["Pa", "2a", 0, 0, 0], ["H", "2c", 0, 0, 0.5], ["I", "4i", 0.2306, 0, 0.7363], ["I", "8j", 0.2534, 0.1619, 0.2471]], "relaxed_in": "r²SCAN+rVV10", "starting_structure": "a calculated one from the Alexandria database"}, "values": {"refractive_index_at_long_wavelengths": 2.2, "electronic_permittivity": 4.85, "refractive_index_at_589_nm": 2.39, "refractive_index_at_589_nm_by_polarisation": {"at 25° from a": 2.2, "along b": 2.37, "at 48° from c": 2.6}, "birefringence_at_long_wavelengths": 0.308, "birefringence_at_589_nm": 0.403, "abbe_number": null, "onset_of_direct_absorption_at_1_per_μm_eV": 2.46, "onset_above_band_gap_eV": 0.3, "onset_of_direct_absorption_at_10_per_μm_eV": 2.96, "direct_absorption_at_589_nm_per_μm": 0, "efficiency_of_an_ideal_solar_cell_0.5_μm_thick_by_direct_absorption_percent": 11.4}, "ground_state": {"method": "r²SCAN+rVV10", "program": "dft", "energy_above_hull_meV_per_atom": 17, "magnetic_order": "none"}, "notes_on_the_results": {"notes": ["Every transition is moved up by 0.99 eV, which makes the least direct gap 2.29 eV, as in HSE06. The band gap in HSE06 is 2.17 eV, and without phonons nothing is absorbed between the two.", "The transition across r²SCAN+rVV10's least direct gap, at the zone-boundary point k = (0, 1, 0), is forbidden or nearly so: its Kane energy 2|p|²/m is under 0.01 eV. The first transition at that point whose mean Kane energy is 1 eV or more lies 2.44 eV higher.", "Some polarisation reaches 1 per μm at 2.44 eV, and at 2.73 eV all of them do, a spread of 0.29 eV. The first polarisation lies along b and the last at 27° from c, 90° apart.", "Up to 9 eV, the mean ε₂, smoothed by 0.1 eV, has peaks of 4.3 at 3.2 eV and 6.8 at 5.4 eV.", "The mean index rises by 0.2703 from 656 to 486 nm, for an Abbe number of 5.2, which doesn't count, since the crystal absorbs at or near those wavelengths.", "Sunlight (AM1.5G) offers 11.2 mA/cm² above the band gap of 2.17 eV, of which a film 500 nm thick on a mirror, with no reflection at its front, absorbs 6.7 by direct transitions. With only the radiative loss of a perfect absorber with that gap, a film's efficiency would be 11.4%.", "Local fields would lower the index and the absorption most for light polarised perpendicular to its chains. If p, d or f levels of Pa and I form a band edge, spin–orbit coupling mixes them, which can brighten a weak or forbidden transition, though not one that parity forbids, and can shrink the spread between polarisations. r²SCAN+rVV10 misplaces the f levels of Pa, so the transitions from or to them are unreliable.", "Spin–orbit coupling, which is left out, narrows the least direct gap by 0.21 eV, and may move the onsets by as much. The absorption at 589 nm could then be much stronger."]}, "run_times": {"this_property": ["HSE06 single point with band energies (8 atoms, 60 k-points, bands at 5 k-points): 1.9 min on 16 vCPUs (AMD EPYC).", "r²SCAN+rVV10 single point with independent-particle optics (8 atoms, 63 k-points, 124 bands, k·p interpolation between the k-points): 1.8 min on 4 vCPUs (Intel Xeon).", "r²SCAN+rVV10 single point with independent-particle optics (8 atoms, 63 k-points, 1 k-point for the optics, 27 empty bands): 54 s on 4 vCPUs (Intel Xeon).", "Together these used 41 vCPU-minutes."]}}